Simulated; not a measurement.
{"formula": "Na2NpO2Br4", "space_group": "C2/m", "property": "magnetic ground state among collinear orders", "method": {"name": "r²SCAN+rVV10", "program": "dft", "known_error": "On compounds of Ce, Yb and the actinides in our tests, it told rightly whether a magnet has a net moment or is an antiferromagnet in 29 of 41, and gave moments to 30 of 43 that have no magnetic order."}, "notes": ["The moments are spins alone, and a site's is that within a sphere whose radius is about 0.4 of its atom's shortest bond.", "The values with spin–orbit coupling rest on a further run, with no atom moved and the spins started along c. All the others leave it out. A small change in an actinide's spin doesn't show that the coupling matters little.", "A partly filled 5f shell has several states in r²SCAN, and a calculation can end in one that is up to 0.1 eV per atom above the lowest, with another gap and another ranking of the magnetic orders.", "The moments on neptunium are the spins alone, without the orbital moment, which opposes the spin and is usually as large or larger. The real moments on neptunium, and their order, may be quite different, or they may vanish.", "r²SCAN puts the filled 5f levels of neptunium too high and the empty ones too low, so the real gap may be much wider than r²SCAN's, as it was by 1.5 to 2 eV in our tests of three dioxides.", "With spin–orbit coupling a gap in r²SCAN+rVV10 is usually too narrow, so it needn't be nearer the real one than the gap without."], "caution": "Some of these results are doubtful; see the notes after them.", "values": {"magnetic_order": "antiferromagnetic", "kind_of_order_is_decided_in_this_method": true, "net_moment_μB_per_formula_unit": 0.0, "site_moments_μB": {"Np": [0.82, -0.82], "O": [0.04, -0.04]}, "with_spin_orbit": {"sizes_of_spin_moments_μB": {"Np": 0.75}}, "without_it_on_the_same_k_points": {"sizes_of_spin_moments_μB": {"Np": 0.82}}, "list_of_orders": [{"order": "the ground state's order (spins opposed in none of the Np–Np pairs at 4.97 Å and half at 7.14 Å)", "energy_meV_per_magnetic_atom": -154}, {"order": "spins opposed in all of the Np–Np pairs at 4.97 Å and all at 7.14 Å", "energy_meV_per_magnetic_atom": -153}, {"order": "spins opposed in all of the Np–Np pairs at 4.97 Å and half at 7.14 Å", "energy_meV_per_magnetic_atom": -0.6}, {"order": "spins opposed in none of the Np–Np pairs at 4.97 Å and all at 7.14 Å", "energy_meV_per_magnetic_atom": -0.2}, {"order": "parallel spins", "energy_meV_per_magnetic_atom": 0}]}, "structure": {"cell": {"a": 12.05, "b": 7.657, "c": 4.968, "beta": 92.3}, "sites": [["Na", "4i", 0.3229, 0, 0.2492], ["Np", "2a", 0, 0, 0], ["O", "4i", 0.0935, 0, 0.7413], ["Br", "8j", 0.1308, 0.268, 0.2401]], "relaxed_in": "r²SCAN+rVV10", "starting_structure": "a calculated one from the Alexandria database"}, "ground_state": {"method": "r²SCAN+rVV10", "program": "dft", "energy_above_hull_meV_per_atom": 83}, "notes_on_the_results": {"notes": ["By their coarse meshes of k-points, the list's energies can be several meV off.", "Spins are parallel out to 4.97 Å, and opposed in half of the Np–Np pairs at 7.14 Å and in all at 7.66 Å. The spins form alternating (110) layers, 6.5 Å apart.", "This is the lowest state found from 11 collinear starts. The list's distances and energies, per Np, are from rougher runs with fewer k-points, on the structure relaxed from parallel spins. With the full k-points, and relaxed only where that promised a gain, this state lies 0.7 meV per Np below parallel spins. Relaxing this order promised next to no gain, so its structure is the one to which the parallel start relaxed. The list leaves out further states, from +0.1 up.", "The list's differences are far larger than the final runs', so its states probably have other fillings of the orbitals, and those differences aren't couplings of the spins."]}}